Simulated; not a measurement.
{"step": "CH3* → CH2* + H*", "covered_by": "CH3*, 12 in the cell, or 8.2 a nm²", "face": "θ-CuAl₂(001)", "about": "Part of a network of reactions for the thermal atomic layer deposition of CuAl2 on itself. The slab was cut from the crystal at rev-vdW-DF2's lattice (a = 6.044, c = 4.870 Å), and is 7.1 Å thick, with its lowest 55% of atoms held and Al outermost. In rev-vdW-DF2 it had the lowest surface energy of 29 endings of 9 low-index faces that aren't polar, each in its smallest cell, at chemical potentials midway between those of the film's equilibria with its two neighbouring solids. In rev-vdW-DF2's tests of this slab with Cl, CO and an adatom, a finer k-mesh than the energies' moved an energy of adsorption by up to 0.07 eV (5.8%), a wider cell (where the site was the same) by 0.02 eV (1.8%), and more held layers by 0.10 eV (8.0%), where the percentages are of those energies' mean size. The film is taken to be this form of the crystal, though it may grow in another, or be amorphous.", "method": "Plane-wave PAW DFT in our DFT code. rev-vdW-DF2 made the structures and vibrations, from starts that learned potentials proposed, and r²SCAN+rVV10, optB88-vdW and RPBE are single points on those structures. optB88-vdW is close kin to rev-vdW-DF2, so their agreement shows little. RPBE has no dispersion, so it binds large fragments too weakly, to the slab and to each other. A star marks what is adsorbed. Energies are electronic, with no zero-point energy unless they say so. PET-MAD ran with D3 dispersion. The slab is Al64Cu24, with its lowest 48 atoms held, in a cell of 1.46 nm² by 25 Å, with a dipole correction. Its k-mesh is 3×3 for structures and 3×3 for energies, which are extrapolated from a Gaussian smearing of 0.2 eV. Each energy had a search for lower electronic states. rev-vdW-DF2's also tested for a magnet, and the other methods have spin only where it found one. In a bond or a structure the slab's atoms are marked (s) and the layer's (l), and z is from the slab's highest atom under the layer alone. Atoms count as bonded within 1.22 times the sum of their covalent radii plus 0.1 Å, and hollows of different stacking aren't told apart. Wavenumbers are with the slab held still, so by the reduced mass the stretch of a bond to one of its atoms is too low, by up to about half where that atom is much the lighter. The layer is held still too, so the stretch of a heavy atom's bond to one of its light atoms can be several times too low. The layer's copies are spectators, and whatever the equation names is added to them. Every structure has that same count, which stay whole on the slab but are arranged anew, and its energy is taken against the layer alone, as its own search arranged it, which needn't be the lowest way. What is added can squeeze the spectators into the rest of a small cell, which can cost more than on a wide face at this coverage. Only a metal atom that is added, bare or in a complex, may bond to spectators, and not if one of its ligands is their like. Any other bond to one counts as another species, and so as another step. Whether such a layer would form, or last at a process's temperature, isn't tested here. Each reactant and product is at its lowest found, in a cell of its own with the whole layer.", "the_layer_alone_in_rev-vdW-DF2": {"copies_by_their_bonds": {"C to 1 Al": 12}}, "search": "The learned potential PET-MAD began 18 scans and 40 guesses with the bonds half made, tried tops in 112 further arrangements of the spectators, and refined the lowest. DFT tried 3 of its lowest paths, and a lower one may exist. Moves between sites, of the spectators too, are taken to be faster than the step.", "known_errors": ["Against 15 barriers of small molecules on Ru, Rh, Ir and NiAl, derived from measurements (three are those of functionals that match molecular beams, one of them RPBE), the mean absolute error was 0.41 eV (46% of the mean size) in rev-vdW-DF2, 0.50 (55%) in r²SCAN+rVV10, 0.35 (39%) in optB88-vdW and 0.16 (18%) in RPBE. On average rev-vdW-DF2 put the 7 from the gas 0.56 eV (77%) too low, the 5 splittings on the surface 0.29 eV (31%) too low and the 3 recombinations 0.28 eV (22%) too high. In rev-vdW-DF2, 29 differences between them of over 0.2 eV (0.87 on average) were 58% off, and 86% had the right sign. So rev-vdW-DF2 missed our pass mark (0.2 eV and 25%, with differences under 50% off and 85% right in sign). RPBE met it. Trends between faces are barely tested. No measured case had a halogen, a precursor or a large ligand, or was on Mo or a silicide.", "That check is of clean faces. Among spectators only two values were checked, water's binding among O on Ru and CO's barrier to burning among O on Rh (with 0.44 of a layer, against the measured 0.5), and the mean absolute error was 0.18 eV (20% of the mean size) in rev-vdW-DF2, 0.33 (37%) in r²SCAN+rVV10, 0.18 (21%) in optB88-vdW and 0.27 (30%) in RPBE. These are too few for a pass.", "A lower arrangement may exist. A fragment that is no step's reactant has seldom had such a start.", "Of 161 random states and tops on covered faces, a search twice as long from another seed found one lower by over 0.1 eV for 29 (18%), by 1.12 eV at most, and only a higher one for 25. It found one for 1 of the 2 that had none.", "In 14 random cases with no spin in the narrower cells, VASP's r²SCAN+rVV10 gave the saddles' heights over their two ends within 0.008 eV of this program's on average (1.0% of their mean size), and 0.04 eV at worst."], "outcome": "The top is a saddle that was converged on DFT's forces, with a negative curvature along its mode. DFT relaxations from its two sides gave the structures before and after it. Those could stop at 0.05 eV/Å, so either may be a shelf and no true minimum.", "top_above_the_reactants_eV": {"covered": {"rev-vdW-DF2": 1.71, "r²SCAN+rVV10": 1.83, "optB88-vdW": 1.74, "RPBE": 1.76, "range": "0.12 eV, 7% of their mean size (0.12 eV without RPBE)"}, "clean": {"rev-vdW-DF2": 1.47, "r²SCAN+rVV10": 1.42, "optB88-vdW": 1.52, "RPBE": 1.64}}, "top_above_the_products_eV": {"covered": {"rev-vdW-DF2": 1.54, "r²SCAN+rVV10": 1.59, "optB88-vdW": 1.73, "RPBE": 1.55, "range": "0.19 eV, 12% of their mean size (0.19 eV without RPBE)"}, "clean": {"rev-vdW-DF2": 1.49, "r²SCAN+rVV10": 1.57, "optB88-vdW": 1.58, "RPBE": 1.53}}, "reaction_energy_eV": {"covered": {"rev-vdW-DF2": 0.17, "r²SCAN+rVV10": 0.24, "optB88-vdW": 0.02, "RPBE": 0.22, "range": "0.22 eV, 135% of their mean size (0.22 eV without RPBE)", "signs": "too near zero to tell"}, "clean": {"rev-vdW-DF2": -0.02, "r²SCAN+rVV10": -0.15, "optB88-vdW": -0.06, "RPBE": 0.11}}, "rise_of_the_top_from_the_clean_face_eV": {"rev-vdW-DF2": 1.23, "r²SCAN+rVV10": 1.35, "optB88-vdW": 1.23, "RPBE": 1.67, "range": "0.44 eV, 32% of their mean size (0.12 eV without RPBE)", "signs": "agree"}, "rates": {"about": "By transition-state theory, at kT/h over the highest in free energy of the top and the two sides, with no tunnelling, diffusion or count of equivalent paths. Where two fragments meet, a constant is per site, and is to be multiplied by both coverages. The adsorbate's atoms vibrate harmonically on a rigid slab, with imaginary modes and those under 50 cm⁻¹ raised to that, which understates the entropy of what is loosely bound. They leave out the layer's own vibrations and the entropy of its arrangements.", "°C": [200, 300, 400], "forward": {"rev-vdW-DF2_zero_point_change_to_the_top_eV": -0.2, "rev-vdW-DF2_prefactor_over_the_top_at_300_°C_per_s": "6.4e+12", "log10_rate_constant_per_s": {"rev-vdW-DF2": [-3.4, -0.5, 1.5], "r²SCAN+rVV10": [-4.7, -1.6, 0.6], "optB88-vdW": [-3.8, -0.8, 1.3], "RPBE": [-3.9, -1.0, 1.1], "range": [1.3, 1.1, 0.9], "range_without_RPBE": [1.3, 1.1, 0.9]}}, "backward": {"rev-vdW-DF2_zero_point_change_to_the_top_eV": -0.06, "rev-vdW-DF2_prefactor_over_the_top_at_300_°C_per_s": "1.1e+13", "log10_rate_constant_per_s": {"rev-vdW-DF2": [-2.8, 0.0, 2.0], "r²SCAN+rVV10": [-3.3, -0.4, 1.6], "optB88-vdW": [-4.8, -1.6, 0.6], "RPBE": [-2.8, 0.0, 2.0], "range": [2.0, 1.6, 1.4], "range_without_RPBE": [2.0, 1.6, 1.4]}}}, "in_rev-vdW-DF2": {"apart": {"CH3*": "C to 1 Al", "CH2*": "C to 2 Al", "H*": "H to 2 Al"}, "along_the_path": {"before": {"eV_against_the_top_on_the_structures_mesh": -1.5, "parting_C1–H3_Å": 1.1, "bonded": "C to 1 Al"}, "top": {"eV_against_the_top_on_the_structures_mesh": 0.0, "parting_C1–H3_Å": 1.61, "bonded": "C to 2 Al; H to 1 Al and 1 Cu"}, "after": {"eV_against_the_top_on_the_structures_mesh": -0.68, "parting_C1–H3_Å": 2.44, "bonded": "C to 2 Al; H to 1 Al and 1 Cu"}}, "at_the_top": {"bonds_to_the_slab_Å": {"C1–Al(s)": [1.99, 2.17], "H3–Al(s)": [1.81], "H3–Cu(s)": [1.84]}, "own_bonds_Å": {"C1–H2": 1.09, "C1–H4": 1.11}, "bader_charge_e": -1.27, "bader_charges_e": {"C1": -1.16, "H2": 0.06, "H3": -0.19, "H4": 0.03}, "work_function_eV": {"the_layer_alone": 4.59, "with_it": 4.57}, "wavenumbers_cm-1": "1219i 257 352 439 524 665 737 852 1196 1351 2927 3082", "to_the_nearest_spectators_Å": ["H4–H(l) 1.96", "H4–H(l) 2.04", "H2–C(l) 2.19"], "structure_Å": "C1 0.00 0.00 0.82; H2 -0.86 -0.07 1.50; H3 -0.72 -1.21 0.04; H4 0.88 0.04 1.49; Al(s) 0.04 1.39 -0.60; Al(s) 1.01 -1.45 -0.44; Cu(s) -1.21 -2.38 -1.31; H(l) 2.42 -0.90 2.27; H(l) 1.69 1.90 1.67; C(l) -2.86 -0.75 2.07"}}, "notes_on_the_results": {"doubts": ["CH3*, with the layer, moves an atom of the slab by about 0.97 Å, so it doesn't simply lie on the face as that was cut.", "CH2*, with the layer, moves an atom of the slab by about 1.6 Å, so it doesn't simply lie on the face as that was cut.", "The top, with the layer, moves an atom of the slab by about 1.49 Å, so it doesn't simply lie on the face as that was cut."]}, "run_times": ["a search for a fragment's layers with the learned potential PET-MAD (168 atoms): 4,429 s on 16 vCPUs (AMD EPYC).", "anneals by molecular dynamics, and relaxations with a learned potential, and not DFT (136 atoms): 114 s on one shared H100.", "relaxations with a learned potential, and not DFT (136 atoms): 2 s on one shared H100.", "rev-vdW-DF2 relaxation of a slab in our DFT code, 5 runs (136 atoms): 111 to 296 s each on 16 vCPUs (AMD EPYC).", "rev-vdW-DF2 single point on a slab in our DFT code, with a search for lower electronic states, 4 runs (136 to 140 atoms): 80 to 678 s each on 16 vCPUs (AMD EPYC, Intel Xeon).", "a search for a fragment's poses with the learned potential PET-MAD (92 atoms): 115 s on 16 vCPUs (AMD EPYC).", "a search for a step's saddles with the learned potential PET-MAD, 2 runs (92 to 140 atoms): 1,002 to 3,625 s each on 16 vCPUs (AMD EPYC, Intel Xeon).", "a search for a fragment's poses among spectators with the learned potential PET-MAD (140 atoms): 786 s on 16 vCPUs (Intel Xeon).", "rev-vdW-DF2 search for a saddle and its ends in our DFT code, with the learned potential PET-MAD choosing the steps (140 atoms): 1,718 s on 16 vCPUs (Intel Xeon).", "r²SCAN+rVV10 single point on a slab in our DFT code, with a search for lower electronic states, 2 runs (136 to 140 atoms): 211 to 230 s each on 16 vCPUs (AMD EPYC, Intel Xeon).", "optB88-vdW single point on a slab in our DFT code, with a search for lower electronic states, 2 runs (136 to 140 atoms): 111 to 194 s each on 16 vCPUs (Intel Xeon).", "RPBE single point on a slab in our DFT code, with a search for lower electronic states, 2 runs (136 to 140 atoms): 56 to 58 s each on 16 vCPUs (AMD EPYC, Intel Xeon).", "rev-vdW-DF2 force constants of an adsorbate by finite differences in our DFT code (140 atoms): 1,129 s on 16 vCPUs (Intel Xeon)."]}